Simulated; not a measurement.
{"formula": "InGaAs2", "space_group": "P-4m2", "property": "point defect", "of": {"defect": "In vacancy"}, "method": {"name": "HSE06 supercell at one k-point, with the atoms held where r²SCAN+rVV10 left them after a search in PBEsol, and corrected for its size", "program": "VASP 6.6.1, with our DFT code for the band gap and the permittivities, our DFT code for the step to the valence-band top, and pydefect 0.10.1 for the correction", "known_error": "This sort of defect wasn't checked systematically, but donors' levels deeper than 0.1 eV were 0.3 eV from measured ones on average, and anion vacancies' 0.5 eV. Any check of this hybrid's levels against measurement, here or in the notes, used r²SCAN's step from the supercell's highest filled level to the valence-band top. None was repeated with the hybrid's own step, which is used here. That step is calculated in our DFT code, and is taken to be the same in VASP."}, "caution": "Some of these results are doubtful; see the notes after them.", "structure": {"cell": {"a": 4.136, "c": 5.898}, "sites": [["In", "1a", 0, 0, 0], ["Ga", "1c", 0.5, 0.5, 0.5], ["As", "2g", 0, 0.5, 0.2702]], "relaxed_in": "r²SCAN+rVV10", "starting_structure": "a calculated one from the Materials Project"}, "values": {"host_band_gap_eV": 0.7, "stable_charges": null, "transition_levels": [{"charges": "+3/+1", "above_valence_band_eV": 0.21, "below_conduction_band_eV": 0.49}, {"charges": "+1/-2", "above_valence_band_eV": null, "below_conduction_band_eV": null}]}, "ground_state": {"method": "r²SCAN+rVV10", "program": "our DFT code", "energy_above_hull_meV_per_atom": 23, "magnetic_order": "none"}, "notes_on_the_results": {"notes": ["Charges from +3 to −3 were calculated, in a supercell of 48 atoms whose images lie 11.0 Å apart. There, at one mean-value k-point, away from Γ, VASP relaxed about 32 defect structures with PBEsol, and then, with r²SCAN+rVV10, the best at each charge that the defect held. A relaxation stops, often at its first step in the second functional, once it is predicted to gain under 4 meV more in the first or 8 meV in the second, and that gain is counted. One that runs out of steps may have up to 50 meV left. The size correction (after Kumagai and Oba) uses a static permittivity of 14.7 to 15.3 by axis. Across a direct gap of only 0.37 eV that permittivity may be too large, and so the correction too small.", "VASP then ran HSE06 on seven of the defect's structures and on the perfect cell, with the atoms held. Those are the states that were stable in r²SCAN or might become so, and the hybrid hasn't tested any other charge. The valence-band top is the perfect cell's highest level, moved by HSE06's own step from its k-point to the true top, and the gap of 0.7 eV is HSE06's by our DFT code. The step from the perfect cell's highest filled level to the valence-band top is 0.54 eV, by two HSE06 runs in our DFT code on r²SCAN+rVV10's structures: the perfect supercell at its one k-point, and the crystal's own cell on a k-mesh. Having only one k-point shifts that level, usually downwards through the exact exchange, and counting the step from it cancels that error.", "The level (+3/+1) lies 0.21 eV above the valence-band top and 0.49 eV below the conduction-band bottom.", "At a charge of −2, with one unpaired electron and 61% of the atoms' spin on two As, its 4 nearest As (at first 2.61 Å away) move about 0.35 Å inwards. At a charge of +1, one As atom nearby moves 2.5 Å, into the empty site, and then has 3 As at 2.47 to 2.54 Å. At a charge of +3, one As atom nearby moves 2.4 Å, into the empty site, and then has 3 As at 2.48 to 2.52 Å.", "Where this defect's charge is +3, an atom has left its site, or a carrier lies some way off, so the defect has no clear centre. The size correction's point charge is then put at whichever of several places, among the defect's parts, makes the correction largest. One point charge describes so extended a defect only roughly, so that energy and its levels are less sure.", "At a charge of −1 or above, the vacancy's holes can bond the anions around it in many ways. So further starting structures brought those anions together, or moved one towards the empty site. The most promising new structures, if any, were also relaxed in r²SCAN+rVV10, and count where it finds them clearly lower. A still lower one isn't ruled out. That near the valence-band top, and at so high a charge, (+3/+1) may not lie in the gap at all, given the error of the correction for the cell's size.", "At a charge of +1 and +3 it has in effect become As on In's site beside a vacancy of As. No barrier to that change was calculated, so a plain vacancy may persist, with other levels. Only the nearest neighbours are listed, so longer bonds may be left out.", "The closed shell at a charge of −3 didn't come out stable, but may be, since in r²SCAN the size correction and the valence-band top's move to HSE06's come to over two thirds of its level's height.", "The study in r²SCAN has these doubts, which the hybrid hasn't tested. With the Fermi level at the valence-band top, Ga on In's site and a distant vacancy of Ga together may cost less, so there this vacancy may turn into such a pair.", "Separate calculations, on this crystal or similar ones, suggest that, at a charge of +3, +1 or 0, the vacancy may have a lower structure than this search found. So the values that this is estimated to change most aren't given, and others may be off by some tenths of an eV. The other values and notes are for the structures that were found, which may persist behind a barrier that wasn't calculated.", "The remaining notes are on the crystal's structure and ground state.", "Another structure of this formula, one from Alexandria in space group I-42d, lies 15 meV per atom below the crystal.", "In r²SCAN+rVV10, a gap as narrow as this crystal's is often half the real one, or less."]}, "run_times": {"this_property": ["Our DFT code, r²SCAN single point, 2 runs (4 atoms): 5 s (96 k-points) and 10 s (392 k-points) on 4 vCPUs (AMD EPYC).", "Our DFT code, r²SCAN single point with band energies, 4 runs (4 atoms): from 6 s (216 k-points, bands at 3 k-points) to 14 s (216 k-points, bands at 138 k-points) on 4 vCPUs (AMD EPYC), summing to 34 s.", "Our DFT code, HSE06 single point with band energies (4 atoms, 245 k-points, bands at 1 k-point): 33 s on 16 vCPUs (AMD EPYC).", "Our DFT code, r²SCAN DFPT Γ-point phonons, permittivity and Born charges with their ground state (4 atoms, 392 k-points, further k-points of its own for the field's response): 38 s on 16 vCPUs (AMD EPYC).", "pydefect, finite-size charge corrections, 42 runs: 2 to 4 s each on 4 vCPUs, summing to 1.8 min.", "Our DFT code, HSE06 single point of the perfect supercell for the step to the valence-band top (48 atoms, 1 k-point): 44 s on 16 vCPUs (Intel Xeon).", "Our DFT code, HSE06 single point with band edges for the step to the valence-band top (4 atoms, 180 k-points): 35 s on 16 vCPUs (Intel Xeon).", "Its runs, timed or not, include those on the perfect crystal, and the semilocal search for the defect's structures."]}}